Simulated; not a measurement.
{"formula": "YAgHfS4", "space_group": "Imma", "property": "relaxed structure and formation energy", "method": {"name": "r²SCAN", "program": "dft", "known_error": "On compounds other than oxides and halides in our tests, it missed measured formation enthalpies by 0.06 eV per atom and volumes by 1.6% on average. Its competing phases and elements may have used one too. Put on one zero, their energies agreed within 0.13 meV per atom in nine of ten, but about one magnetic run in fifty ended in another state."}, "notes": ["A learned potential took the relaxation's first steps, and DFT finished it. No distortion of lower symmetry was looked for, except any that an order of spins or orbitals brings, so the crystal may be unstable against one.", "The values with spin–orbit coupling rest on a further run, with no atom moved. All the others leave it out.", "The hull is built from a list of measured and predicted phases of these elements, in the same method. Most of those were relaxed by a learned potential and then loosely by DFT, which in a few left the potential's cell as it was.", "In our tests the cohesive energies of 22 transition metals missed by 0.4 eV per atom on average, and a compound carries its elements' errors in proportion.", "A label such as S1 counts that element's sites, in the structure's order.", "Our list of phases has no other structure of this formula, so none was compared.", "r²SCAN puts Cu's and Ag's filled d levels too high, so such a compound's gap is typically 0.6 to 1.1 eV too narrow, and can close."], "structure": {"cell": {"a": 7.56, "b": 7.89, "c": 11.002}, "sites": [["Ag", "4e", 0, 0.25, 0.6291], ["Y", "4a", 0, 0, 0], ["Hf", "4c", 0.25, 0.25, 0.25], ["S", "8h", 0, 0.0276, 0.249], ["S", "8i", 0.2439, 0.25, 0.0198]], "relaxed_in": "r²SCAN", "before_relaxation": {"source": "a calculated one from the Alexandria database", "space_group": "Imma", "cell": {"a": 7.584, "b": 7.926, "c": 11.048}, "sites": [["Ag", "4e", 0, 0.25, 0.629], ["Y", "4a", 0, 0, 0], ["Hf", "4c", 0.25, 0.25, 0.25], ["S", "8h", 0, 0.0283, 0.249], ["S", "8i", 0.2437, 0.25, 0.0202]]}}, "values": {"formation_energy_eV_per_atom": -1.681, "energy_above_hull_meV_per_atom": 0, "cohesive_energy_eV_per_atom": 5.28, "band_gap_eV": 1.08, "gap_is_direct": true, "least_direct_gap_eV": 1.08, "density_g_per_cm3": 5.1, "volume_Å3_per_atom": 23.44, "magnetic_order": "none", "formation_energy_with_spin_orbit_eV_per_atom": -1.678, "band_gap_with_spin_orbit_eV": 1.07, "least_direct_gap_with_spin_orbit_eV": 1.07, "dimensions_of_bonding": 3, "is_polar": false, "nearest_neighbours_Å": {"Hf–S": 2.53, "Ag–S": 2.54, "Y–S": 2.71}, "neighbours": {"Ag": "4 S (2 at 2.54 and 2 at 2.57 Å) [AgS₄ tetrahedron, angles 100 to 117°]", "Y": "6 S (4 at 2.71 and 2 at 2.75 Å) [YS₆ octahedron, angles 82 to 98°]", "Hf": "6 S (2 at 2.53 and 4 at 2.58 Å) [HfS₆ octahedron, angles 86 to 94°]", "S1": "1 Ag at 2.57 Å, 2 Hf at 2.58 Å and 1 Y at 2.75 Å", "S2": "1 Hf at 2.53 Å, 1 Ag at 2.54 Å and 2 Y at 2.71 Å"}, "shortest_distances_of_other_pairs_Å": {"Hf–Hf": 3.78, "Y–Hf": 3.88, "Y–Y": 3.94}, "lowest_mixture_of_other_formulas": [{"formula": "YAgS2", "space_group": "Pnma", "share_of_atoms": 0.571, "formation_energy_eV_per_atom": -1.566, "structure_is_by_analogy": true}, {"formula": "HfS2", "space_group": "P-3m1", "share_of_atoms": 0.429, "formation_energy_eV_per_atom": -1.804, "structure_is_from": "the Materials Project"}], "energy_above_that_mixture_meV_per_atom": -12}, "notes_on_the_results": {"notes": ["Through its 4 S, Ag shares corners with 6 Y and 6 Hf. Through its 6 S, Y shares edges with 2 Y and 4 Hf, and corners with 6 Ag. Through its 6 S, Hf shares edges with 4 Y and 2 Hf, and corners with 6 Ag.", "The formation energy is relative to fcc Ag, hcp Y (ferromagnetic in r²SCAN, unlike the real metal; the moments lower that metal by about 40 meV per Y atom), hcp Hf and orthorhombic S₈.", "The relaxed crystal is itself among the listed phases, one from Alexandria.", "No moments survive from a start with parallel spins.", "The band gap is direct, at Γ."]}, "run_times": {"relaxation_and_ground_state": ["The learned potential PET-MAD, first guess at the structure, which DFT may not use (14 atoms): 15 s on 4 vCPUs (Intel Xeon).", "r²SCAN single point, 3 runs (14 atoms): from 14 s (3×3×3 k-mesh) to 18 s (5×5×5 k-mesh) on 4 vCPUs, summing to 48 s.", "r²SCAN relaxation (14 atoms, 3×3×3 k-mesh, 4 steps): 19 s on 4 vCPUs (Intel Xeon).", "r²SCAN single point with band energies (14 atoms, 3×3×3 k-mesh, bands at 54 k-points): 9 s on 16 vCPUs (AMD EPYC).", "r²SCAN single point with band energies (14 atoms, 3×3×3 k-mesh, bands at 4 k-points): 9 s on 4 vCPUs (AMD EPYC).", "r²SCAN+SOC single point with band energies (14 atoms, 3×3×3 k-mesh, bands at 10 k-points): 14 s on 16 vCPUs (AMD EPYC).", "Together these used 12 vCPU-minutes."]}}